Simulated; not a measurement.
{"title": "Selective deposition: H₂ [hydrogen] on what RuCpEt(CO)₂ [dicarbonyl(cyclopentadienyl)(ethyl)ruthenium] leaves on amorphous Si₃N₄ with 4.3 NH₂ and 4.3 NH per nm²", "notation": "A star marks what is bound to the surface. Cp is cyclopentadienyl, Et is ethyl and CO is carbonyl. Where an atom is called the face's, it may be the fragment's.", "series": [{"series": "Selective deposition: H₂ [hydrogen] on what RuCpEt(CO)₂ [dicarbonyl(cyclopentadienyl)(ethyl)ruthenium] leaves on each surface", "what_changes": "the surface"}, {"series": "Selective deposition: H₂ [hydrogen] on what each precursor leaves on amorphous Si₃N₄ with 4.3 NH₂ and 4.3 NH per nm²", "what_changes": "the precursor"}, {"series": "Selective deposition: each co-reactant on what RuCpEt(CO)₂ [dicarbonyl(cyclopentadienyl)(ethyl)ruthenium] leaves on amorphous Si₃N₄ with 4.3 NH₂ and 4.3 NH per nm²", "what_changes": "the co-reactant"}], "method": {"slab": "The slab was cut from a glass that learned NEP potentials quenched from the melt, and that r²SCAN+rVV10 relaxed to zero stress. Its lower part is held, and the cut bonds there are capped with H. The learned PET-MAD-S 1.6 annealed both the glass and the slab's top, and r²SCAN+rVV10 then chose among several forms. It carries the product of the fastest first reaction that was found, RuCpEt(CO)₂ → RuC₉H₁₀O₂*, with new covalent bonds. For this record DFT relaxed all but the 39 held atoms of the slab's 127 (RuSi₃₁C₉H₃₈N₄₆O₂), in a periodic cell of 10.73 by 10.87 Å at 87° (1.16 nm²) that is 30 Å high.", "dft": "Plane-wave PAW DFT, with a cutoff of 540 eV (around which the plane waves fade out), the Γ point alone, Gaussian smearing of 0.01 eV and a dipole correction. Each gas is one molecule in a box, at the same cutoff. Structures were converged on r²SCAN+rVV10's own forces, to 0.03 eV/Å unless a doubt says otherwise, by our optimiser, in which a learned potential only chooses the next point. Each energy is then a single point with a search for lower electronic states, magnetic ones included. The values in HSE06-D3(BJ), optB88-vdW, rev-vdW-DF2 and ωB97M-V are such single points on r²SCAN+rVV10's structures, and not those methods' own minima or saddles.", "search_for_poses": "The bound state is the lowest unreacted one that the searches for reactions met, so only places near the reacting sites were tried.", "search_for_reactions": "The sorts of reaction were chosen by rule, from the molecule's groups and the face's sites. Each was searched with the potential PET-MAD (PET-MAD-S 1.6, learned from r²SCAN without spin), with D3(BJ) added, from many docked starts at a few sites of each kind, by climbing from half-made bonds and by driving them. A second search with a learned potential proposed further paths. DFT followed the likeliest paths of the likeliest sorts, going by their tops and by how firmly their products are held. A product is its own path's, and a lower one may lie at another site. A saddle has a negative curvature in DFT, and was followed down on both sides. No barrier was searched for between the gas, the bound state and a path's own start. A lower path, or another reaction altogether, may exist.", "warnings": "The optimiser's points go through the program's interface for dynamics, which can warn of a trajectory's energy whenever the search jumps to an unrelated structure. A real change of electronic state at a given structure shows against its single point, and is then listed as a doubt.", "states": "All of these are r²SCAN+rVV10's, unless a key names another method. An atom's number is its place in the cell, and a bonded neighbour is any atom within about 1.3 times the sum of the covalent radii, which at a saddle can be a mere contact. Energies count from the surface before the step, with any arriving gas far away. An imaginary wavenumber is from DFT's curvature along a direction that the optimiser's model gave, so its size is a lower limit. A slab's gap and edges are those of the whole thin slab at its k-points, surface states and underside included, so they aren't the material's own. Where a molecule has no bound empty level, its LUMO is a state of its box. The dipole is the whole cell's, and is positive where its positive end is on top. Lists of vibrations hold the other atoms still, and so can give a smaller imaginary one. Positions are those of the molecule and the atoms that hold it, with the vacuum along +z."}, "known_errors": ["This method's transition states missed our check against measurements: r²SCAN+rVV10 put 18 of 19, mostly of small molecules on silicon and metals, lower against the gas than experiments do, and was off by 0.38 eV on average (76% of their mean size, or 3.7 decades in a rate at 250 °C), and rev-vdW-DF2 by 0.30 eV (59%). A second check judged r²SCAN+rVV10's mean errors by pass marks that we fixed beforehand. Its measurements are mostly of small molecules, and its desorptions mostly of weakly bound ones, near 200 K. The 55 free-energy barriers to desorption from metals were 22% off, mostly too high, which passes, but is no better than guessing one value for all (rev-vdW-DF2 was 30% off, mostly too low, and misses). Without Au and Ag r²SCAN+rVV10's error is 32%, which would miss. The 31 on bare oxides and graphite were 18% off, which passes (rev-vdW-DF2 was 29% off, and misses). The 20 prefactors of desorption were 1.5 decades off, mostly too high, which only just passes, but is no better than guessing one value for all. The 16 free-energy barriers to a first reaction on metals were 26% off, mostly too low, which misses (rev-vdW-DF2 was 26% off, mostly too low, and misses). The 14 free-energy barriers to a layer's decomposition on metals were 51% off, mostly too high, which misses, and is no better than guessing one value for all (rev-vdW-DF2 was 50% off, and misses). The worst was four times too high, in a perfect layer that left its fragments no free site, and 3 more layers gave no value. The 10 chances that a precursor reacts at a collision were 4.2 decades off, too high in 8, which misses, and is no better than guessing one value for all (rev-vdW-DF2 was 4.0 decades off, too high in 8, and misses). About half of those references are our estimates from the dose that saturates a face, whereas the calculation is for its best site. The 12 chances that H₂ or CH₄ reacts at a collision with a metal were 1.6 decades off, too high in 12, which passes (rev-vdW-DF2 was 1.0 decades off, too high in 10, and passes). The 43 full layers' densities were 27% off, which misses. On metals the outcome was right for 42 of 43 molecules that react on heating, and 18 of 27 that leave whole, which misses. Another 5 of its slowest cases hadn't ended. No rate was checked for a precursor of Mo, Ru or Hf, on a native oxide, or for any precursor on a layer.", "In r²SCAN+rVV10, 39 bound states moved by 0.02 eV on average (1% of the binding), and by 0.2 eV at most. The tops of 34 fastest reactions moved by 0.11 eV (11% of the barrier): four were lower by 0.1 to 0.5 eV, and three were higher, the worst by 0.8 and 1.2 eV. Once a slower reaction's top fell by 0.5 eV, which made it the fastest. Both searches share their potentials and their rules for sites, so they can miss the same path.", "Outside the rates, energies are electronic ones, extrapolated to no smearing, with no zero-point, thermal or entropy terms and no spin–orbit coupling. They hold for this slab and coverage, and the slab's size wasn't varied for this case.", "The face is one ideal slab, without steps, defects or impurities other than any that its description names, and it carries one such molecule in each cell.", "These are calculated steps on ideal slabs, and no forecast of whether or where a film grows, even where the methods agree. A rule that we built on such steps called 22 of 50 published cases of selective deposition rightly (44%), where always saying “no selectivity” gets 25.", "The Si₃N₄ slab isn't in its lowest form. The values here count from the slab as it was prepared, unless they say otherwise."], "doubts": ["This is one patch of 1.2 nm² of one glass, whose sites differ from each other and from other patches'. Its top has tetrahedra that share an edge, which may be unusually reactive.", "Some of these results are doubtful; see the notes after them."], "binding": {"reference": "The binding counts from another form of the surface, 0.06 eV below the prepared one in r²SCAN+rVV10, which was met in this search, so that the surface's own rearrangement isn't taken for binding. “The surface alone” below is that form, whose levels and dipole can differ from the prepared one's.", "value": {"quantity": "adsorption energy, which is negative where it binds. With its sign turned it's the barrier to desorption, if none lies in the way of adsorption", "eV": {"r²SCAN+rVV10": -0.08, "HSE06-D3(BJ)": -0.11, "optB88-vdW": -0.12, "rev-vdW-DF2": -0.08, "ωB97M-V": -0.12}, "agreement": "The slab's 5 methods with dispersion agree on the sign, and span 0.04 eV, about a value near zero."}, "held_by": "no bond or hydrogen bond, going by distances", "shortest_distances_Å": {"its H to the face's H": 2.5}, "states": {"the surface alone": {"bonded_neighbours_Å": {"Si52": "N44 1.72, N57 1.76, N34 1.77, N67 1.77, N43 2.32", "H101": "N100 1.01"}, "bader_charges_e": {"Si52": 3.19, "H101": 0.4}, "gap_eV": {"r²SCAN+rVV10": 3.46, "HSE06-D3(BJ)": 4.17}, "band_edges_from_the_vacuum_eV": {"r²SCAN+rVV10": {"highest_filled": -4.95, "lowest_empty": -1.49}, "HSE06-D3(BJ)": {"highest_filled": -5.5, "lowest_empty": -1.32}}, "dipole_e_Å": -0.19}, "the free molecule": {"bonded_neighbours_Å": {"H128": "H129 0.74", "H129": "H128 0.74"}, "bader_charges_e": {"H128": 0.0, "H129": 0.0}, "homo_lumo_gap_eV": {"r²SCAN+rVV10": 10.91, "HSE06-D3(BJ)": 11.49}}, "the bound molecule": {"bonded_neighbours_Å": {"Si52": "N44 1.72, N57 1.76, N34 1.77, N67 1.77, N43 2.31", "H101": "N100 1.01", "H128": "H129 0.75", "H129": "H128 0.75"}, "bader_charges_e": {"Si52": 3.19, "H101": 0.4, "H128": 0.02, "H129": -0.02, "sum over the atoms from the gas": -0.01}, "gap_eV": {"r²SCAN+rVV10": 3.5, "HSE06-D3(BJ)": 4.21}, "dipole_e_Å": -0.22}}, "vibrations": {"method": "r²SCAN+rVV10, harmonic, with imaginary wavenumbers written as negative", "moving_atoms": "H2", "zero_point_energy_less_the_reactants_eV": 0.05, "wavenumbers_per_cm": [4369, 281, 233, 218, 110, -146]}, "positions_Å": "N34 4.98 8.69 10.02; N43 6.97 7.58 11.09; N44 4.98 6.29 11.21; Si52 4.75 7.94 11.60; N57 3.06 8.02 12.10; N67 5.28 9.28 12.63; N100 7.12 7.45 14.11; H101 6.72 6.60 14.48; H128 4.11 5.84 14.14; H129 4.51 5.43 14.61"}, "reactions": [{"sort": "transfer of its hydrogen to the fragment's C₅H₅", "equation": "Ru(C₅H₅)Et(CO)₂* + H₂ → RuHEt(CO)₂* + CpH", "reacting_bonds": {"where_the_path's_search_began": "at the grafted Ru, with the molecule's hydrogen going straight to the C₅H₅", "bonds_to_form": ["H129–C107", "Ru106–H128"], "bonds_to_break": ["H128–H129"], "bonds_free_to_break_or_stay": ["Ru106–C107", "Ru106–C108", "Ru106–C109", "Ru106–C110", "Ru106–C111"]}, "outcome": "Two saddles were found on the path.", "reference": "Its energies count from another form of the surface, 0.06 eV below the prepared one in r²SCAN+rVV10.", "values": [{"quantity": "barrier, from the bound molecule to the highest saddle", "eV": {"r²SCAN+rVV10": 1.74, "HSE06-D3(BJ)": 1.82, "optB88-vdW": 1.78, "rev-vdW-DF2": 1.77, "ωB97M-V": 2.2}, "agreement": "The slab's 5 methods with dispersion span 0.46 eV, or 26% of r²SCAN+rVV10's value."}, {"quantity": "energy of the highest saddle, from the reactants apart", "eV": {"r²SCAN+rVV10": 1.66, "HSE06-D3(BJ)": 1.71, "optB88-vdW": 1.66, "rev-vdW-DF2": 1.69, "ωB97M-V": 2.08}, "agreement": "The slab's 5 methods with dispersion agree on the sign, and span 0.42 eV, or 25% of r²SCAN+rVV10's value."}, {"quantity": "reaction energy with all the products on the surface, from the reactants apart", "eV": {"r²SCAN+rVV10": 1.15, "HSE06-D3(BJ)": 1.14, "optB88-vdW": 1.11, "rev-vdW-DF2": 1.15, "ωB97M-V": 1.25}, "agreement": "The slab's 5 methods with dispersion agree on the sign, and span 0.14 eV, or 12% of r²SCAN+rVV10's value."}, {"quantity": "reaction energy with the by-product in the gas, from the reactants apart", "eV": {"r²SCAN+rVV10": 1.92, "HSE06-D3(BJ)": 1.9, "optB88-vdW": 1.95, "rev-vdW-DF2": 1.87, "ωB97M-V": 2.05}, "agreement": "The slab's 5 methods with dispersion agree on the sign, and span 0.18 eV, or 9% of r²SCAN+rVV10's value."}, {"quantity": "desorption energy of the by-product, which includes the surface's relaxation afterwards, with no barrier searched for", "eV": {"r²SCAN+rVV10": 0.77, "HSE06-D3(BJ)": 0.76, "optB88-vdW": 0.84, "rev-vdW-DF2": 0.73, "ωB97M-V": 0.79}, "agreement": "The slab's 5 methods with dispersion agree on the sign, and span 0.11 eV, or 14% of r²SCAN+rVV10's value."}], "notes": ["The search met a form of the surface 0.06 eV below the one that it began from, and energies count from the lower. A state that doesn't share that form may be too high by about as much.", "Where two minima follow each other on the path, the saddle between them wasn't located. They can differ in conformation or in bonding.", "HSE06-D3(BJ)'s values are less sure, since the program warned of saddle 1, saddle 2 and the surface after the step (dispersion reference change)."], "states": [{"state": "the path's start", "is": "a minimum", "energy_eV": -0.01, "lengths_Å": {"H129–C107": 4.85, "Ru106–H128": 4.06, "H128–H129": 0.74, "Ru106–C107": 2.33, "Ru106–C108": 2.34, "Ru106–C109": 2.3, "Ru106–C110": 2.28, "Ru106–C111": 2.3}}, {"state": "saddle 1", "is": "a saddle", "energy_eV": 1.13, "lengths_Å": {"H129–C107": 2.59, "Ru106–H128": 2.16, "H128–H129": 0.76, "Ru106–C107": 2.91, "Ru106–C108": 3.18, "Ru106–C109": 2.83, "Ru106–C110": 2.34, "Ru106–C111": 2.34}, "angles_deg": {"H128–H129–C107": 146, "Ru106–C107–H129": 47, "H129–H128–Ru106": 83, "C107–Ru106–H128": 78, "C108–Ru106–H128": 65, "C109–Ru106–H128": 78, "C110–Ru106–H128": 107, "C111–Ru106–H128": 107}, "imaginary_wavenumber_per_cm": 174, "bonded_neighbours_Å": {"Ru106": "C124 1.82, C126 1.92, C118 2.12, C110 2.34, C111 2.34", "C107": "H112 1.08, C108 1.39, C111 1.43", "C108": "H113 1.08, C107 1.39, C109 1.41", "C109": "H114 1.08, C110 1.41, C108 1.41", "C110": "H115 1.08, C109 1.41, C111 1.43, Ru106 2.34", "C111": "H116 1.08, C110 1.43, C107 1.43, Ru106 2.34", "H128": "H129 0.76", "H129": "H128 0.76"}, "bader_charges_e": {"Ru106": 0.83, "C107": -0.08, "C108": -0.06, "C109": -0.1, "C110": -0.16, "C111": -0.18, "H128": -0.01, "H129": 0.01}, "gap_eV": {"r²SCAN+rVV10": 2.65, "HSE06-D3(BJ)": 3.42}, "dipole_e_Å": -0.25}, {"state": "intermediate 1", "is": "a minimum", "energy_eV": 1.06, "lengths_Å": {"H129–C107": 2.46, "Ru106–H128": 1.91, "H128–H129": 0.79, "Ru106–C107": 3.07, "Ru106–C108": 3.43, "Ru106–C109": 3.04, "Ru106–C110": 2.36, "Ru106–C111": 2.35}, "other_bonds_since_the_reactants": "Ru106–H129 formed"}, {"state": "intermediate 2", "is": "a minimum", "energy_eV": 1.25, "lengths_Å": {"H129–C107": 2.21, "Ru106–H128": 1.93, "H128–H129": 0.79, "Ru106–C107": 3.0, "Ru106–C108": 3.82, "Ru106–C109": 3.91, "Ru106–C110": 3.17, "Ru106–C111": 2.37}, "other_bonds_since_the_reactants": "N103–Ru106 and Ru106–H129 formed"}, {"state": "saddle 2", "is": "a saddle", "energy_eV": 1.66, "lengths_Å": {"H129–C107": 1.35, "Ru106–H128": 1.74, "H128–H129": 1.16, "Ru106–C107": 2.8, "Ru106–C108": 3.74, "Ru106–C109": 4.01, "Ru106–C110": 3.44, "Ru106–C111": 2.6}, "angles_deg": {"H128–H129–C107": 175, "Ru106–C107–H129": 40, "H129–H128–Ru106": 82, "C107–Ru106–H128": 62, "C108–Ru106–H128": 59, "C109–Ru106–H128": 77, "C110–Ru106–H128": 96, "C111–Ru106–H128": 93}, "imaginary_wavenumber_per_cm": 793, "bonded_neighbours_Å": {"Ru106": "H128 1.74, H129 1.96, C124 1.78, C126 2.00, C118 2.12, N103 2.41", "C107": "H112 1.09, H129 1.35, C108 1.44, C111 1.48", "C108": "H113 1.08, C109 1.38, C107 1.44", "C109": "H114 1.08, C108 1.38, C110 1.42", "C110": "H115 1.08, C111 1.38, C109 1.42", "C111": "H116 1.08, C110 1.38, C107 1.48", "H128": "Ru106 1.74", "H129": "C107 1.35, Ru106 1.96"}, "bader_charges_e": {"Ru106": 0.89, "C107": -0.14, "C108": -0.06, "C109": -0.07, "C110": -0.03, "C111": -0.14, "H128": -0.27, "H129": 0.16}, "gap_eV": {"r²SCAN+rVV10": 3.13, "HSE06-D3(BJ)": 3.83}, "dipole_e_Å": -0.37, "other_bonds_since_the_reactants": "N103–Ru106 formed"}, {"state": "the path's end", "is": "a minimum", "energy_eV": 1.15, "lengths_Å": {"H129–C107": 1.09, "Ru106–H128": 1.68, "H128–H129": 2.56, "Ru106–C107": 3.36, "Ru106–C108": 3.75, "Ru106–C109": 3.3, "Ru106–C110": 2.39, "Ru106–C111": 2.35}, "bonded_neighbours_Å": {"Ru106": "H128 1.68, C124 1.80, C126 2.02, C118 2.14, C111 2.35, C110 2.39, N103 2.43", "C107": "H129 1.09, H112 1.10, C108 1.50, C111 1.51", "C108": "H113 1.08, C109 1.35, C107 1.50", "C109": "H114 1.08, C108 1.35, C110 1.46", "C110": "H115 1.08, C111 1.39, C109 1.46, Ru106 2.39", "C111": "H116 1.08, C110 1.39, C107 1.51, Ru106 2.35", "H128": "Ru106 1.68", "H129": "C107 1.09"}, "bader_charges_e": {"Ru106": 0.86, "C107": 0.04, "C108": -0.08, "C109": -0.02, "C110": -0.12, "C111": -0.08, "H128": -0.27, "H129": 0.02}, "gap_eV": {"r²SCAN+rVV10": 3.04, "HSE06-D3(BJ)": 3.96}, "dipole_e_Å": -0.24, "other_bonds_since_the_reactants": "N103–Ru106 formed"}, {"state": "the surface after the step", "is": "a minimum", "lengths_Å": {"Ru106–H128": 1.69}, "bonded_neighbours_Å": {"Ru106": "H128 1.69, H120 2.01, C124 1.77, C126 2.01, C118 2.06, C117 2.43, N103 2.36", "H128": "Ru106 1.69"}, "bader_charges_e": {"Ru106": 0.85, "H128": -0.36}, "gap_eV": {"r²SCAN+rVV10": 3.31, "HSE06-D3(BJ)": 4.16}, "band_edges_from_the_vacuum_eV": {"r²SCAN+rVV10": {"highest_filled": -5.16, "lowest_empty": -1.84}, "HSE06-D3(BJ)": {"highest_filled": -5.8, "lowest_empty": -1.64}}, "dipole_e_Å": -0.37, "other_bonds_since_the_reactants": "N103–Ru106, Ru106–C117 and Ru106–H120 formed"}, {"state": "the leaving gas", "is": "a molecule of C₅H₆", "lengths_Å": {"H129–C107": 1.1}, "bonded_neighbours_Å": {"C107": "H112 1.10, H129 1.10, C108 1.50, C111 1.50", "C108": "H113 1.08, C109 1.35, C107 1.50", "C109": "H114 1.08, C108 1.35, C110 1.46", "C110": "H115 1.08, C111 1.35, C109 1.46", "C111": "H116 1.08, C110 1.35, C107 1.50", "H129": "C107 1.10"}, "bader_charges_e": {"C107": 0.02, "C108": -0.05, "C109": -0.04, "C110": -0.04, "C111": -0.05, "H129": 0.03}, "homo_lumo_gap_eV": {"r²SCAN+rVV10": 4.15, "HSE06-D3(BJ)": 5.0}}], "vibrations_at_its_top": {"method": "r²SCAN+rVV10, harmonic, with imaginary wavenumbers written as negative", "moving_atoms": "C5H7", "zero_point_energy_less_the_reactants_eV": 0.05, "wavenumbers_per_cm": [3232, 3213, 3207, 3172, 3135, 1685, 1511, 1445, 1419, 1341, 1334, 1265, 1189, 1131, 1090, 1070, 1031, 1004, 967, 924, 894, 845, 836, 822, 744, 708, 675, 600, 584, 214, 155, 129, 111, 71, 42, -785]}, "positions_Å": {"saddle 2": "N103 1.52 12.33 14.97; Ru106 0.52 10.60 16.31; C107 2.60 11.16 18.11; C108 3.52 12.23 17.85; C109 4.30 11.88 16.76; C110 3.96 10.57 16.35; C111 2.94 10.09 17.14; H112 2.24 10.92 19.10; H113 3.53 13.18 18.37; H114 5.07 12.50 16.32; H115 4.41 10.03 15.52; H116 2.60 9.07 17.20; C118 -0.09 9.35 17.91; C124 -1.21 10.76 15.96; C126 0.73 9.12 14.98; H128 0.36 11.99 17.34; H129 1.41 11.66 17.70", "the surface after the step": "N103 1.48 12.38 14.94; Ru106 0.56 10.67 16.27; C117 2.15 9.60 17.77; C118 0.66 9.46 17.94; H120 2.43 10.26 16.87; C124 -1.20 10.76 16.05; C126 0.71 9.15 14.95; H128 0.55 12.00 17.32"}}, {"sort": "transfer of its hydrogen to the fragment's Et", "equation": "Ru(C₅H₅)Et(CO)₂* + H₂ → RuH(C₅H₅)(CO)₂* + C₂H₆", "outcome": "All the structures that it had calculated, on any proposed path, were then linked to their near neighbours. The top that is given is the highest structure on the lowest such chain from the whole molecule to a product of this sort, perhaps at another site. That product is the one given on the surface. The products apart are the first search's, at the same site. Any doubts or notes on a saddle or a path are the first search's. The product has a lower form, which a learned potential found and DFT relaxed, and the way to it wasn't calculated.", "doubts": ["Its top is the highest structure on the lowest way through all that DFT's search calculated, and may be no true saddle.", "Some of these results are doubtful; see the notes after them."], "reference": "Its energies count from another form of the surface, 0.04 eV below the prepared one in r²SCAN+rVV10, unlike the binding's. A barrier from the bound molecule, and the rates, take each state from its own form of the surface, and the plain difference of the two states' energies is 0.02 eV larger.", "values": [{"quantity": "barrier, from the bound molecule to the approximate top", "eV": {"r²SCAN+rVV10": 1.87, "HSE06-D3(BJ)": 1.9, "optB88-vdW": 1.84, "rev-vdW-DF2": 1.88, "ωB97M-V": 2.06}, "agreement": "The slab's 5 methods with dispersion span 0.22 eV, or 12% of r²SCAN+rVV10's value."}, {"quantity": "energy of the approximate top, from the reactants apart", "eV": {"r²SCAN+rVV10": 1.79, "HSE06-D3(BJ)": 1.79, "optB88-vdW": 1.72, "rev-vdW-DF2": 1.79, "ωB97M-V": 1.95}, "agreement": "The slab's 5 methods with dispersion agree on the sign, and span 0.23 eV, or 13% of r²SCAN+rVV10's value."}, {"quantity": "reaction energy with all the products on the surface, from the reactants apart", "eV": {"r²SCAN+rVV10": 1.37, "HSE06-D3(BJ)": 1.37, "optB88-vdW": 1.25, "rev-vdW-DF2": 1.4, "ωB97M-V": 1.43}, "agreement": "The slab's 5 methods with dispersion agree on the sign, and span 0.18 eV, or 13% of r²SCAN+rVV10's value."}, {"quantity": "reaction energy with the by-product in the gas, from the reactants apart", "eV": {"r²SCAN+rVV10": 1.95, "HSE06-D3(BJ)": 1.83, "optB88-vdW": 1.8, "rev-vdW-DF2": 1.88, "ωB97M-V": 2.04}, "agreement": "The slab's 5 methods with dispersion agree on the sign, and span 0.24 eV, or 12% of r²SCAN+rVV10's value."}, {"quantity": "the same, with the product in its settled form", "eV": {"r²SCAN+rVV10": -0.78, "HSE06-D3(BJ)": -0.86, "optB88-vdW": -0.65, "rev-vdW-DF2": -0.7, "ωB97M-V": -0.89}, "agreement": "The slab's 5 methods with dispersion agree on the sign, and span 0.24 eV, or 31% of r²SCAN+rVV10's value."}, {"quantity": "desorption energy of the by-product, which includes the surface's relaxation afterwards, with no barrier searched for", "eV": {"r²SCAN+rVV10": 0.58, "HSE06-D3(BJ)": 0.46, "optB88-vdW": 0.55, "rev-vdW-DF2": 0.47, "ωB97M-V": 0.61}, "agreement": "The slab's 5 methods with dispersion agree on the sign, and span 0.15 eV, or 26% of r²SCAN+rVV10's value."}], "notes": ["Where two minima follow each other on the path, the saddle between them wasn't located. They can differ in conformation or in bonding.", "HSE06-D3(BJ)'s values are less sure, since the program warned of the path's end and the products together on the surface (dispersion reference change)."], "states": [{"state": "the approximate top", "lengths_Å": {"H129–C118": 1.49, "Ru106–H128": 1.69, "H128–H129": 1.23, "Ru106–C118": 2.26}, "bonded_neighbours_Å": {"Ru106": "H129 1.62, H128 1.69, C124 1.79, C126 2.07, C118 2.26, C107 2.32, C108 2.35", "C118": "H123 1.09, H122 1.10, C117 1.52, Ru106 2.26", "H128": "Ru106 1.69", "H129": "Ru106 1.62"}, "bader_charges_e": {"Ru106": 0.81, "C118": -0.17, "H128": -0.21, "H129": 0.12}, "gap_eV": {"r²SCAN+rVV10": 2.48, "HSE06-D3(BJ)": 3.33}, "dipole_e_Å": -0.34}, {"state": "the surface after the step", "is": "a minimum", "lengths_Å": {"Ru106–H128": 1.7}, "bonded_neighbours_Å": {"Ru106": "H128 1.70, C124 1.89, C126 1.90, C109 2.12, C108 2.53", "H128": "Ru106 1.70"}, "bader_charges_e": {"Ru106": 0.74, "H128": -0.4}, "gap_eV": {"r²SCAN+rVV10": 1.8, "HSE06-D3(BJ)": 2.77}, "band_edges_from_the_vacuum_eV": {"r²SCAN+rVV10": {"highest_filled": -4.98, "lowest_empty": -3.18}, "HSE06-D3(BJ)": {"highest_filled": -5.55, "lowest_empty": -2.78}}, "dipole_e_Å": -0.26, "other_bonds_since_the_reactants": "Ru106–C107, Ru106–C110 and Ru106–C111 parted"}, {"state": "the settled product", "bonded_neighbours_Å": {"Ru106": "H128 1.60, C124 1.82, C126 1.94, C110 2.29, C111 2.29, C109 2.30, C107 2.31, C108 2.32", "H128": "Ru106 1.60"}, "bader_charges_e": {"Ru106": 0.72, "H128": -0.17}, "gap_eV": {"r²SCAN+rVV10": 3.63, "HSE06-D3(BJ)": 4.28}, "dipole_e_Å": -0.2}, {"state": "the products together on the surface", "bonded_neighbours_Å": {"Ru106": "H128 1.66, H129 1.90, C124 1.77, C126 2.09, C108 2.18, C107 2.43", "C118": "H123 1.09, H122 1.09, H129 1.14, C117 1.52", "H128": "Ru106 1.66", "H129": "C118 1.14, Ru106 1.90"}, "bader_charges_e": {"Ru106": 0.76, "C118": -0.01, "H128": -0.29, "H129": -0.03}, "gap_eV": {"r²SCAN+rVV10": 2.11, "HSE06-D3(BJ)": 3.07}, "dipole_e_Å": -0.43}], "notes_on_the_results": {"doubts": ["Intermediate 1 lies 1.28 eV above the path's start. No path up to it was converged, so a higher saddle may lie there."]}}], "rates": {"about": "Rates are by transition-state theory, from each named method's energies on r²SCAN+rVV10's structures, with a value for each temperature. The spread is the range of the methods' logarithms. rev-vdW-DF2 and optB88-vdW are close kin, so their agreement shows little. Gases are ideal, with their translation, rigid rotation, symmetry number and spin. Calculated vibrations are r²SCAN+rVV10's harmonic ones, of the whole molecule and of the surface's light atoms that it engages. A small imaginary one counts as real, and any under 50 cm⁻¹ is raised to that. Estimated vibrations come from a rule of ours, which turns a gas's rigid motions into soft vibrations and is fitted to calculated ones, so their prefactors are only typical ones. On 919 calculated states, most of them outside that fit, it misses the free energy's thermal part by 12% on average (about 13-fold in a rate at 280 °C), and by far more with bulky ligands, so it's shifted to match a like calculated state where there is one. Every site is taken to cover 0.2 nm², to match the calculated one, to ignore its neighbours and to trap each molecule that strikes it while it's empty. Desorption follows from that by detailed balance. “At once” marks a constant over kT/h, about 10¹³ s⁻¹, where this theory fails and no spread is given. A reaction's rate is how fast an unreacted site is converted for good, if that were its only reaction. A product can fall back until its by-product leaves, or until a further step uses it up, which is assumed to take a second. Only the time that a site spends unreacted is counted, so a rate can exceed that step's. The rate includes the wait for a molecule, so it can't exceed the collisions, and methods that all reach that limit may still differ on the barrier. Tunnelling, other conformers and a weakly bound molecule's free gliding are left out, so the spread isn't the whole error. These are single steps on an ideal face, and not rates of growth.", "celsius": [150, 250, 350, 450], "gas_pressure_Pa": 10, "log10_collisions_with_a_site_per_second": [5.3, 5.2, 5.2, 5.1], "the_whole_molecule": {"vibrations": "calculated", "entropy_of_adsorption_J_per_mol_K_at_250_C_and_1_bar": -77, "desorption": {"log10_rate_constant_per_second": {"r²SCAN+rVV10": ["at once", "at once", 13.1, 13.1], "rev-vdW-DF2": ["at once", "at once", 13.1, 13.0], "optB88-vdW": [12.7, 12.7, 12.8, 12.8], "HSE06-D3(BJ)": [12.8, 12.9, 12.9, 12.9], "ωB97M-V": [12.7, 12.8, 12.8, 12.8], "spread": [null, null, 0.3, 0.3]}}, "log10_share_of_sites_taken_if_it_did_not_react": {"r²SCAN+rVV10": [-7.9, -7.9, -7.9, -7.9], "rev-vdW-DF2": [-7.8, -7.9, -7.9, -7.9], "optB88-vdW": [-7.4, -7.5, -7.6, -7.6], "HSE06-D3(BJ)": [-7.6, -7.7, -7.7, -7.7], "ωB97M-V": [-7.5, -7.6, -7.6, -7.7], "spread": [0.5, 0.4, 0.3, 0.3]}}, "reactions": [{"equation": "Ru(C₅H₅)Et(CO)₂* + H₂ → RuHEt(CO)₂* + CpH", "vibrations": "calculated", "over_its_transition_state_from_the_bound_molecule": {"log10_prefactor_per_second_at_250_C": 11.2, "arrhenius_activation_energy_eV_at_250_C": {"r²SCAN+rVV10": 1.67, "rev-vdW-DF2": 1.7, "optB88-vdW": 1.71, "HSE06-D3(BJ)": 1.75, "ωB97M-V": 2.12}, "log10_rate_constant_per_second": {"r²SCAN+rVV10": [-8.6, -4.8, -2.3, -0.4], "rev-vdW-DF2": [-9.0, -5.1, -2.5, -0.6], "optB88-vdW": [-9.1, -5.2, -2.6, -0.7], "HSE06-D3(BJ)": [-9.6, -5.6, -2.9, -0.9], "ωB97M-V": [-14.1, -9.2, -5.9, -3.6], "spread": [5.5, 4.4, 3.6, 3.2]}}, "log10_reverse_rate_constant_per_second": {"r²SCAN+rVV10": [9.0, 9.9, 10.5, 11.0], "rev-vdW-DF2": [8.7, 9.7, 10.3, 10.8], "optB88-vdW": [8.6, 9.5, 10.2, 10.7], "HSE06-D3(BJ)": [8.3, 9.3, 10.0, 10.6], "ωB97M-V": [5.3, 6.9, 8.0, 8.8], "spread": [3.7, 3.0, 2.5, 2.2]}, "desorption_of_its_by_product": {"log10_prefactor_per_second_at_250_C": 17.5, "arrhenius_activation_energy_eV_at_250_C": {"r²SCAN+rVV10": 0.63, "rev-vdW-DF2": 0.59, "optB88-vdW": 0.7, "HSE06-D3(BJ)": 0.62, "ωB97M-V": 0.65}, "log10_rate_constant_per_second": {"r²SCAN+rVV10": [9.9, 11.4, 12.4, 13.0], "rev-vdW-DF2": [10.5, 11.8, 12.7, "at once"], "optB88-vdW": [9.1, 10.7, 11.8, 12.6], "HSE06-D3(BJ)": [10.1, 11.5, 12.5, 13.1], "ωB97M-V": [9.7, 11.2, 12.2, 12.9], "spread": [1.4, 1.1, 0.9, null]}}, "log10_chance_that_a_colliding_molecule_reacts_before_it_leaves": {"r²SCAN+rVV10": [-21.8, -18.0, -15.4, -13.5], "rev-vdW-DF2": [-22.1, -18.2, -15.6, -13.6], "optB88-vdW": [-21.9, -18.0, -15.4, -13.5], "HSE06-D3(BJ)": [-22.4, -18.4, -15.8, -13.8], "ωB97M-V": [-26.8, -22.0, -18.7, -16.4], "spread": [5.0, 4.0, 3.3, 2.9]}, "log10_rate_per_site_per_second_if_it_were_the_only_reaction": {"r²SCAN+rVV10": [-16.6, -12.8, -10.2, -8.3], "rev-vdW-DF2": [-16.8, -13.0, -10.4, -8.5], "optB88-vdW": [-16.6, -12.8, -10.2, -8.3], "HSE06-D3(BJ)": [-17.1, -13.2, -10.6, -8.7], "ωB97M-V": [-21.5, -16.8, -13.6, -11.2], "spread": [4.9, 4.0, 3.4, 2.9]}}, {"equation": "Ru(C₅H₅)Et(CO)₂* + H₂ → RuH(C₅H₅)(CO)₂* + C₂H₆", "note": "An approximate top stands in for its transition state, so its rate is rough.", "vibrations": "calculated and estimated", "over_its_transition_state_from_the_bound_molecule": {"log10_prefactor_per_second_at_250_C": 10.5, "log10_rate_constant_per_second": {"r²SCAN+rVV10": [-11.5, -7.3, -4.4, -2.4], "rev-vdW-DF2": [-11.5, -7.3, -4.5, -2.4], "optB88-vdW": [-11.1, -7.0, -4.2, -2.2], "HSE06-D3(BJ)": [-11.7, -7.5, -4.6, -2.5], "ωB97M-V": [-13.7, -9.1, -6.0, -3.7], "spread": [2.6, 2.1, 1.8, 1.5]}}, "log10_rate_per_site_per_second_if_it_were_the_only_reaction": {"r²SCAN+rVV10": [-19.3, -15.2, -12.3, -10.3], "rev-vdW-DF2": [-19.4, -15.2, -12.4, -10.3], "optB88-vdW": [-18.5, -14.5, -11.8, -9.8], "HSE06-D3(BJ)": [-19.3, -15.1, -12.3, -10.3], "ωB97M-V": [-21.2, -16.7, -13.6, -11.4], "spread": [2.7, 2.2, 1.8, 1.6]}}]}, "notes_on_the_results": {"doubts": ["The fragment is taken as given. By r²SCAN+rVV10 at 250 °C and 10 Pa it forms at 10^-6.7 s⁻¹ for each site, and falls back at 10^0.9 s⁻¹.", "D3's coefficients for Ru switch near these structures, by a step of about 0.12 eV for each such atom, so HSE06-D3(BJ)'s values are less sure."]}, "run_times": ["r²SCAN+rVV10 relaxation, with the learned potential PET-MAD choosing the steps, 18 runs (118 to 129 atoms): 69 to 253 s each on 16 vCPUs (AMD EPYC, Intel Xeon).", "r²SCAN+rVV10 single point, with a search for lower electronic states, 31 runs (118 to 129 atoms): 60 to 377 s each on 16 vCPUs (AMD EPYC, Intel Xeon).", "r²SCAN+rVV10 relaxation of a molecule in the DFT code, with the learned potential PET-MAD choosing the steps, 4 runs (2 to 11 atoms): 13 to 32 s each on 8 vCPUs (AMD EPYC).", "r²SCAN+rVV10 single point of a molecule in the DFT code, with a search for lower electronic states, 4 runs (2 to 11 atoms): 18 to 62 s each on 8 vCPUs (AMD EPYC).", "search for the step's paths with the learned potential PET-MAD and D3(BJ), 2 runs (129 atoms): 3,165 to 4,847 s each on 16 vCPUs (Intel Xeon).", "first guesses at the step's saddles with the learned potential PET-MAD and D3(BJ), 2 runs (129 atoms): 484 to 858 s each on 16 vCPUs (AMD EPYC, Intel Xeon).", "searches for saddles and their ends with a learned potential, and not DFT, 6 runs (129 atoms): 19 to 344 s each on one shared H100.", "turning groups about their bonds, with no energies, 2 runs: 2 to 3 s each on 4 vCPUs (AMD EPYC).", "checks of the proposed structures with the learned potential PET-MAD and D3(BJ), 2 runs (129 atoms): 511 to 927 s each on 8 vCPUs (AMD EPYC, Intel Xeon).", "r²SCAN+rVV10 search for saddles and their ends in the DFT code, with the learned potential PET-MAD choosing the steps, 2 runs (129 atoms): 1,232 to 1,562 s each on 32 vCPUs (Intel Xeon).", "r²SCAN+rVV10 search for saddles and their ends in the DFT code, with the learned potential PET-MAD choosing the steps, 5 runs (129 atoms): 906 to 5,395 s each on 16 vCPUs (AMD EPYC, Intel Xeon).", "anneals by molecular dynamics, and relaxations with a learned potential, and not DFT, 3 runs (118 to 121 atoms): 56 to 74 s each on one shared H100.", "rev-vdW-DF2 single point, with a search for lower electronic states, 7 runs (121 to 129 atoms): 46 to 201 s each on 16 vCPUs (AMD EPYC, Intel Xeon).", "optB88-vdW single point, with a search for lower electronic states, 7 runs (121 to 129 atoms): 48 to 122 s each on 16 vCPUs (AMD EPYC, Intel Xeon).", "HSE06-D3(BJ) single point, with a search for lower electronic states, 7 runs (121 to 129 atoms): 161 to 467 s each on 16 vCPUs (AMD EPYC, Intel Xeon).", "ωB97M-V single point, with a search for lower electronic states, 7 runs (121 to 129 atoms): 563 to 3,819 s each on 16 vCPUs (AMD EPYC, Intel Xeon).", "rev-vdW-DF2 single point of a molecule in the DFT code, with a search for lower electronic states, 4 runs (2 to 11 atoms): 10 to 23 s each on 8 vCPUs (AMD EPYC).", "optB88-vdW single point of a molecule in the DFT code, with a search for lower electronic states, 4 runs (2 to 11 atoms): 10 to 30 s each on 8 vCPUs (AMD EPYC).", "HSE06-D3(BJ) single point of a molecule in the DFT code, with a search for lower electronic states, 4 runs (2 to 11 atoms): 9 to 39 s each on 8 vCPUs (AMD EPYC).", "ωB97M-V single point of a molecule in the DFT code, with a search for lower electronic states, 4 runs (2 to 11 atoms): 25 to 83 s each on 8 vCPUs (AMD EPYC).", "rev-vdW-DF2 single points on 4 structures in the DFT code, with a search for lower electronic states, 2 runs (129 atoms): 162 to 166 s each on 16 vCPUs (AMD EPYC).", "optB88-vdW single points on 4 structures in the DFT code, with a search for lower electronic states, 2 runs (129 atoms): 197 to 269 s each on 16 vCPUs (Intel Xeon).", "HSE06-D3(BJ) single points on 4 structures in the DFT code, with a search for lower electronic states, 2 runs (129 atoms): 658 to 849 s each on 16 vCPUs (AMD EPYC).", "ωB97M-V single points on 4 structures in the DFT code, with a search for lower electronic states, 2 runs (129 atoms): 3,403 to 4,981 s each on 16 vCPUs (AMD EPYC, Intel Xeon).", "rev-vdW-DF2 single points on 5 structures in the DFT code, with a search for lower electronic states (129 atoms): 152 s on 16 vCPUs (AMD EPYC).", "optB88-vdW single points on 5 structures in the DFT code, with a search for lower electronic states (129 atoms): 265 s on 16 vCPUs (AMD EPYC).", "HSE06-D3(BJ) single points on 5 structures in the DFT code, with a search for lower electronic states (129 atoms): 986 s on 16 vCPUs (AMD EPYC).", "ωB97M-V single points on 5 structures in the DFT code, with a search for lower electronic states (129 atoms): 4,463 s on 16 vCPUs (AMD EPYC).", "r²SCAN+rVV10 force constants by finite differences in the DFT code, 12 runs (118 to 129 atoms): 163 to 1,974 s each on 16 vCPUs (AMD EPYC, Intel Xeon).", "r²SCAN+rVV10 force constants by finite differences in the DFT code, 2 runs (2 to 11 atoms): 25 to 218 s each on 8 vCPUs (AMD EPYC)."]}